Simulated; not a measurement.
{"material": "amorphous SiO₂/largely crystalline HfO₂ with an oxide layer of 75% Li and 25% Dy", "family": "dipole layers between amorphous silica and largely crystalline hafnia", "design": {"dopant": "Li", "codopant": "Dy", "share": 25}, "added_cations_1e14_per_cm2": {"Dy": 1.81, "Li": 5.44}, "method": "Learned potentials made this structure. NEP89 quenched the two films, and PET-MAD relaxed them, and then, with every mass set to 25 u, melted the middle of the stack at 5000 K, held it at 3200 K for 4.5 ps, cooled it to 1400 K in 9 ps and then to 100 K, and relaxed it. r²SCAN in our DFT code at 500 eV (PAW, Γ point, dipole correction) then relaxed it for up to 12 steps, towards 0.12 eV/Å. Atoms tagged 0 stayed where the potentials put them, and those tagged 2 moved as one body. The undoped stacks' and crystalline oxides' values were calculated beforehand in our DFT code, with the same PAW files. A threshold shift is the vacuum step of a blank, which is the same stack with a layer of HfO₂, less this stack's. The learned potential is poor for open 4f shells, so it melted Y in place of Dy, and only the DFT relaxation tells the two apart. There Dy is trivalent, with its 4f electrons held in the core, so their levels are left out of the gap.", "check_against_measurements": "This method missed its check: for six elements, differences between mean shifts were 0.32 V off, where 0.25 was allowed and predicting no change gives 0.44. That supports a large change's direction, and not its size. The other quantities are unchecked. Measured with Dy alone, in other stacks: about −0.25 V from a 1 nm cap, of which an unknown share reached the interface (Van Elshocht et al., Journal of Vacuum Science and Technology B 27, 209, 2009). No measured shift was compared for Li.", "limits": "There is no silicon channel, gate metal or fixed charge, and the layer was put at the interface by hand. The potentials have no explicit long-range electrostatics. PET-MAD's energies favour large dipoles more than r²SCAN's do, so it probably exaggerates differences between layers. The slab's free faces can set its gap. The melt's height is fixed by an assumed volume for each oxide, which the added thickness mostly repeats.", "note": "This is one small glass. Its step scatters from glass to glass by 0.6 to 1.2 V, depending on the layer, so only the mean of many is a prediction. A state's shares are as our DFT code divides it among the atoms, and another division would give other shares.", "caution": "Some of these results are doubtful; see the notes after them.", "zero_of_the_shifts": "The blank only adds HfO₂ to HfO₂, which should shift nothing, yet its vacuum step lies 0.26 ± 0.05 V from that of the stack with no layer, for an unknown cause. So the zero of these shifts is unsure by about that much, and those from the blank were mostly more negative than the measured ones.", "threshold_shift_of_all_cells_V": {"mean": -0.707, "standard_error": 0.075, "cells": 128, "mean_from_the_stack_with_no_layer": -0.443}, "r2SCAN": {"vacuum_step_hafnia_less_silica_eV": -0.198, "slab_gap_eV": 4.277, "highest_filled_state_shares": {"O": 0.95, "Si": 0.0, "Hf": 0.04, "Li": 0.01, "Dy": 0.0}, "lowest_empty_state_shares": {"O": 0.62, "Si": 0.14, "Hf": 0.17, "Li": 0.06, "Dy": 0.01}, "threshold_shift_V": -1.092, "largest_force_left_eV_per_angstrom": 0.287, "dopants": {"Dy": {"effective_coordination_number": 4.88, "oxygen_bond_angstrom": 2.25, "share_of_its_oxygens_on_Si": 0.7, "share_of_its_oxygens_on_Hf": 0.4}, "Li": {"effective_coordination_number": 3.14, "oxygen_bond_angstrom": 1.96, "share_of_its_oxygens_on_Si": 0.55, "share_of_its_oxygens_on_Hf": 0.7}}, "Si_O_Si_bridges": 41, "oxygens_on_one_Si": 14, "O_O_bonds": 0}, "structure_from_the_learned_potentials": {"cell_angstrom": [10.5, 10.5, 28.0], "elements": "O Si O Si O O O Si Si Si Si O O O O O O O Si O O O O O O O O Si Si O O O Si Si Si Si O O O O O Si O Si Si O O Si O O O Si Si Si O O Si O O O O O O O O O O Si Si O O Si O O O Hf Hf O O O O Hf Hf O O Hf O O O Hf Hf O Hf O O O O O O Hf Hf Hf O Hf Hf O O O O O O O O O Hf Hf Hf O O O O Hf Hf O O O Hf O O Hf O Hf Hf O Hf O O O O Hf O O O O Li Li Li O O Li Li Li O Dy O O O Dy", "tags": "00011100100010000111001100100010110000110000111000011111110011111011111012211122112222122111112111222211121111111112222122222211112121212212222211111111111111", "positions_angstrom": [[5.39, 8.342, 5.897], [2.246, 3.444, 5.981], [2.34, 6.485, 7.965], [3.592, 8.98, 10.972], [9.144, 5.15, 10.806], [8.515, 7.491, 13.046], [1.194, 2.421, 5.263], [0.856, 8.887, 6.479], [7.818, 4.382, 10.166], [4.861, 2.137, 6.595], [2.404, 6.354, 6.336], [0.125, 1.775, 7.588], [10.438, 9.505, 13.807], [1.341, 10.381, 6.042], [5.27, 7.155, 8.212], [6.27, 3.005, 6.607], [5.158, 4.375, 8.456], [6.637, 4.781, 11.089], [2.138, 1.086, 11.128], [1.854, 4.373, 14.741], [3.773, 2.955, 5.688], [7.704, 4.504, 8.491], [9.58, 9.298, 10.665], [3.427, 4.775, 12.673], [3.962, 6.274, 5.967], [1.108, 8.76, 8.077], [2.443, 8.084, 10.183], [6.443, 4.4, 7.46], [5.823, 9.786, 6.51], [7.312, 9.922, 5.922], [7.452, 0.27, 10.319], [1.628, 7.661, 5.741], [2.556, 5.562, 13.863], [5.481, 6.152, 15.051], [0.986, 2.712, 8.568], [5.941, 8.342, 9.068], [6.418, 5.698, 6.468], [5.719, 9.681, 8.139], [3.263, 0.052, 10.603], [0.052, 1.707, 14.199], [4.353, 1.982, 8.146], [0.433, 1.247, 6.085], [5.031, 0.62, 6.037], [8.786, 10.09, 6.474], [0.867, 0.354, 13.814], [5.065, 8.569, 10.403], [3.429, 8.732, 12.518], [1.553, 7.498, 8.978], [9.752, 8.802, 6.211], [9.444, 0.815, 5.622], [1.853, 4.984, 5.646], [2.729, 3.865, 11.571], [0.168, 5.054, 10.322], [7.703, 8.16, 14.27], [1.142, 0.338, 12.155], [2.688, 2.315, 12.053], [7.017, 1.74, 10.892], [6.092, 7.609, 14.49], [0.121, 3.906, 9.215], [8.699, 10.322, 8.09], [7.53, 8.269, 9.348], [5.593, 2.244, 10.322], [6.462, 4.984, 14.561], [0.465, 6.591, 9.815], [1.44, 1.737, 9.784], [2.088, 3.343, 7.58], [1.237, 4.498, 11.368], [8.413, 9.623, 9.639], [4.645, 3.096, 9.318], [3.414, 3.766, 10.108], [8.159, 2.717, 10.206], [5.295, 6.881, 6.61], [3.521, 0.574, 18.96], [7.755, 0.598, 22.733], [7.426, 9.348, 20.92], [7.803, 4.129, 16.02], [7.295, 7.526, 17.379], [0.805, 7.64, 19.113], [10.195, 0.602, 22.682], [4.898, 9.354, 20.723], [6.069, 4.0, 19.01], [0.289, 3.299, 15.37], [1.064, 4.098, 21.208], [2.504, 4.096, 22.735], [4.945, 7.602, 22.682], [8.9, 5.848, 22.308], [1.469, 6.533, 13.176], [7.754, 4.098, 22.737], [2.177, 2.348, 20.92], [10.248, 2.275, 18.513], [6.668, 1.023, 14.312], [8.268, 5.589, 17.456], [10.038, 9.508, 18.672], [6.02, 0.677, 19.032], [2.505, 0.597, 22.734], [8.433, 7.895, 15.686], [6.091, 7.543, 19.086], [7.004, 2.256, 15.83], [7.427, 2.349, 20.921], [3.649, 5.847, 22.309], [3.65, 9.346, 22.308], [6.314, 4.099, 21.21], [2.034, 7.91, 15.366], [10.043, 5.942, 18.526], [4.744, 5.628, 18.647], [2.177, 9.348, 20.92], [1.083, 2.147, 16.94], [0.94, 0.632, 19.079], [5.666, 6.151, 16.706], [0.37, 4.142, 19.099], [6.361, 9.302, 17.153], [3.556, 4.103, 18.55], [9.352, 3.21, 16.973], [7.574, 9.773, 14.0], [4.643, 2.37, 18.605], [1.063, 0.598, 21.209], [8.9, 2.348, 22.31], [10.195, 4.103, 22.679], [10.149, 2.355, 20.724], [0.751, 6.1, 17.034], [7.755, 7.598, 22.734], [1.064, 7.598, 21.206], [8.9, 9.348, 22.309], [2.504, 7.596, 22.732], [10.148, 9.357, 20.723], [10.148, 5.856, 20.723], [4.893, 9.422, 18.55], [8.858, 7.879, 18.526], [9.174, 4.264, 14.674], [1.995, 7.682, 17.287], [2.177, 5.846, 20.92], [2.356, 0.569, 17.326], [6.314, 7.598, 21.208], [3.872, 1.85, 16.811], [6.314, 0.597, 21.208], [7.103, 1.705, 12.487], [7.427, 5.847, 20.922], [10.196, 7.603, 22.679], [3.907, 6.211, 14.662], [3.65, 2.347, 22.31], [4.899, 2.353, 20.726], [4.944, 4.102, 22.681], [4.945, 0.599, 22.68], [4.898, 5.856, 20.725], [0.093, 8.441, 15.409], [7.254, 0.552, 17.633], [7.314, 5.383, 12.756], [0.805, 9.43, 17.128], [3.546, 9.411, 16.965], [8.811, 10.1, 12.52], [8.755, 1.871, 8.532], [3.597, 1.708, 14.927], [3.608, 7.292, 18.414], [3.706, 9.038, 14.614], [4.88, 0.484, 14.345], [2.174, 0.297, 14.783], [8.968, 0.637, 18.304], [0.098, 7.901, 12.286]]}, "structure_after_r2SCAN": {"cell_angstrom": [10.5, 10.5, 28.0], "elements": "O Si O Si O O O Si Si Si Si O O O O O O O Si O O O O O O O O Si Si O O O Si Si Si Si O O O O O Si O Si Si O O Si O O O Si Si Si O O Si O O O O O O O O O O Si Si O O Si O O O Hf Hf O O O O Hf Hf O O Hf O O O Hf Hf O Hf O O O O O O Hf Hf Hf O Hf Hf O O O O O O O O O Hf Hf Hf O O O O Hf Hf O O O Hf O O Hf O Hf Hf O Hf O O O O Hf O O O O Li Li Li O O Li Li Li O Dy O O O Dy", "tags": "00011100100010000111001100100010110000110000111000011111110011111011111012211122112222122111112111222211121111111112222122222211112121212212222211111111111111", "positions_angstrom": [[5.39, 8.342, 5.897], [2.246, 3.444, 5.981], [2.34, 6.485, 7.965], [3.596, 8.96, 10.946], [9.113, 5.166, 10.788], [8.298, 7.669, 13.119], [1.194, 2.421, 5.263], [0.856, 8.887, 6.479], [7.803, 4.397, 10.168], [4.861, 2.137, 6.595], [2.404, 6.354, 6.336], [0.125, 1.775, 7.588], [9.684, 10.267, 13.584], [1.341, 10.381, 6.042], [5.27, 7.155, 8.212], [6.27, 3.005, 6.607], [5.158, 4.375, 8.456], [6.59, 4.764, 11.063], [2.127, 1.101, 11.118], [1.356, 4.807, 14.504], [3.773, 2.955, 5.688], [7.704, 4.504, 8.491], [9.646, 9.248, 10.578], [3.239, 4.861, 12.65], [3.962, 6.274, 5.967], [1.108, 8.76, 8.077], [2.542, 8.074, 10.081], [6.443, 4.4, 7.46], [5.823, 9.786, 6.51], [7.312, 9.922, 5.922], [7.51, 0.272, 10.379], [1.628, 7.661, 5.741], [2.18, 5.795, 13.523], [4.891, 6.266, 14.808], [0.986, 2.712, 8.568], [5.941, 8.342, 9.068], [6.418, 5.698, 6.468], [5.719, 9.681, 8.139], [3.237, 0.042, 10.642], [-0.149, 2.383, 13.796], [4.353, 1.982, 8.146], [0.433, 1.247, 6.085], [5.031, 0.62, 6.037], [8.786, 10.09, 6.474], [0.363, 0.875, 13.585], [5.1, 8.604, 10.415], [3.401, 8.677, 12.477], [1.553, 7.498, 8.978], [9.752, 8.802, 6.211], [9.444, 0.815, 5.622], [1.853, 4.984, 5.646], [2.666, 3.866, 11.545], [0.142, 5.083, 10.32], [7.316, 8.346, 14.183], [1.012, 0.452, 12.097], [2.702, 2.322, 12.055], [6.985, 1.762, 10.859], [5.86, 7.588, 14.541], [0.121, 3.906, 9.215], [8.699, 10.322, 8.09], [7.527, 8.279, 9.337], [5.565, 2.226, 10.28], [5.689, 4.984, 14.289], [0.461, 6.555, 9.715], [1.484, 1.741, 9.756], [2.088, 3.343, 7.58], [1.146, 4.374, 11.35], [8.443, 9.61, 9.631], [4.622, 3.107, 9.307], [3.405, 3.784, 10.11], [8.14, 2.726, 10.209], [5.295, 6.881, 6.61], [2.744, 0.8, 18.556], [6.924, 0.806, 22.294], [6.596, 9.556, 20.481], [7.056, 4.241, 15.722], [6.459, 7.756, 16.988], [-0.039, 7.779, 18.561], [9.365, 0.811, 22.243], [4.068, 9.562, 20.285], [5.281, 4.173, 18.536], [-0.29, 3.87, 15.158], [0.234, 4.306, 20.77], [1.674, 4.304, 22.296], [4.115, 7.81, 22.243], [8.07, 6.056, 21.87], [1.23, 6.66, 12.595], [6.924, 4.306, 22.298], [1.347, 2.556, 20.482], [9.492, 2.465, 18.123], [6.036, 1.086, 14.124], [7.462, 5.844, 16.993], [9.168, 9.673, 18.231], [5.278, 0.89, 18.609], [1.674, 0.805, 22.296], [7.985, 8.467, 15.659], [5.118, 7.821, 18.61], [6.308, 2.305, 15.666], [6.596, 2.557, 20.482], [2.819, 6.055, 21.871], [2.82, 9.554, 21.87], [5.484, 4.307, 20.771], [0.982, 8.29, 14.669], [9.195, 6.109, 18.102], [3.853, 5.769, 18.23], [1.346, 9.556, 20.481], [0.372, 2.449, 16.583], [0.131, 0.802, 18.66], [4.936, 6.214, 16.445], [-0.414, 4.362, 18.697], [5.518, 9.558, 16.647], [2.715, 4.195, 18.215], [8.638, 3.495, 16.648], [6.881, 9.841, 13.732], [3.885, 2.582, 18.173], [0.233, 0.806, 20.77], [8.07, 2.556, 21.871], [9.365, 4.311, 22.24], [9.319, 2.563, 20.286], [-0.19, 6.116, 16.466], [6.925, 7.806, 22.295], [0.234, 7.806, 20.768], [8.07, 9.556, 21.87], [1.674, 7.804, 22.294], [9.318, 9.565, 20.284], [9.318, 6.065, 20.284], [4.137, 9.741, 18.133], [7.928, 8.045, 18.291], [8.432, 4.501, 14.348], [0.994, 7.774, 16.65], [1.346, 6.054, 20.481], [1.553, 0.782, 16.926], [5.484, 7.806, 20.77], [3.177, 1.997, 16.399], [5.483, 0.805, 20.769], [6.96, 1.721, 12.457], [6.597, 6.055, 20.484], [9.365, 7.811, 22.24], [3.358, 6.649, 14.389], [2.819, 2.555, 21.872], [4.069, 2.562, 20.287], [4.114, 4.31, 22.242], [4.115, 0.807, 22.242], [4.068, 6.064, 20.286], [-0.844, 9.327, 15.164], [6.488, 0.882, 17.185], [7.239, 5.295, 12.784], [-0.003, 9.668, 16.738], [2.664, 9.476, 16.685], [8.162, 10.473, 12.474], [8.807, 1.882, 8.571], [2.986, 1.971, 14.545], [2.525, 7.03, 17.568], [3.029, 9.321, 14.438], [4.221, 0.672, 13.954], [1.54, 0.584, 14.682], [8.196, 0.848, 17.843], [-0.137, 8.262, 12.546]]}, "notes_on_the_results": {"known_limit": "Where our DFT code holds a lanthanide's 4f shell in the core, it uses pslibrary's PAW files with an added f projector. That projector was set by agreement with VASP, so a repeat in VASP isn't wholly independent. "}, "run_times": ["melt and quench of 2 cells with the learned potential PET-MAD, 64 runs (158 atoms): 2,567 to 4,824 s each on 4 vCPUs (AMD EPYC, Intel Xeon).", "r²SCAN relaxation in our DFT code, 128 runs (158 atoms): 110 to 700 s each on 16 vCPUs (AMD EPYC, Intel Xeon).", "HSE06 single point in our DFT code, 4 runs (158 atoms): 462 to 659 s each on 16 vCPUs (AMD EPYC)."]}